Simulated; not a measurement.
{"formula": "FrAmCl6", "space_group": "R-3m", "property": "effective masses", "method": {"name": "r²SCAN+rVV10 without spin–orbit coupling or phonons, as the bare bands' conductivity masses, averaged over each edge's carriers at 300 K", "program": "The DFT code and BoltzTraP2 26.3.1"}, "notes": ["A carrier's mass is the harmonic mean over directions.", "The distance to the next band is the least at one k-point, among the states within 0.1 eV of the edge.", "The masses are averaged over magnetic domains.", "The moments are held in their order, which a real crystal may have lost at 300 K. Another order, even of nearly the same energy, can halve or double a heavy mass.", "In reality an actinide's 5f bands are much changed by spin–orbit coupling and by correlation, which are left out, so the figures for any edge that is made of them are only a rough guide.", "The remaining notes are on the crystal's structure and ground state.", "Nearly all the compounds of Am and Fr from which the hull is built are copies of like elements' compounds, so a missing competing phase is likelier than usual.", "A partly filled 5f shell has several states in r²SCAN, and a calculation can end in one that is up to 0.1 eV per atom above the lowest, with another gap and another ranking of the magnetic orders. In our tests against measurement, r²SCAN bound trivalent americium too weakly, by about 0.8 eV for each Am atom, and tetravalent by 0.4. So it can make americium divalent where it really isn't.", "The ground state's moments on americium are the spins alone, without the orbital moments that spin–orbit coupling brings. In trivalent americium, the usual kind, the orbital moment cancels the spin, so americium may really have no moment.", "r²SCAN puts the filled 5f levels of americium too high and the empty ones too low, so the real gap may be much wider than r²SCAN's, as it was by 1.5 to 2 eV in our tests of three dioxides.", "r²SCAN+rVV10 can choose the wrong magnetic order, or give one to a crystal that really has none."], "caution": "Some of these results are doubtful; see the notes after them.", "values": {"electron_mass_mₑ": 2.7, "electron_masses_by_direction_mₑ": {"in the ab plane": 3.7, "along c": 1.8}, "electron_density_of_states_mass_mₑ": 5.3, "effective_density_of_conduction_states_at_300_K_per_cm3": 3e+20, "distance_to_the_next_conduction_band_of_its_spin_eV": 0.04, "hole_mass_mₑ": 4.6, "hole_masses_by_direction_mₑ": {"in the ab plane": 3.2, "along c": 49}, "hole_density_of_states_mass_mₑ": 8.2, "effective_density_of_valence_states_at_300_K_per_cm3": 5.9e+20, "distance_to_the_next_valence_band_of_its_spin_eV": 0.02}, "structure": {"cell": {"a": 9.871, "c": 9.12}, "sites": [["Fr", "3a", 0, 0, 0], ["Am", "3b", 0, 0, 0.5], ["Cl", "18h", 0.1191, 0.8809, 0.6621]], "relaxed_in": "r²SCAN+rVV10", "starting_structure": "a guess, made by putting other elements into another crystal's structure, with its cell estimated from like compounds, by learned potentials and a fit to DFT's volumes"}, "ground_state": {"method": "r²SCAN+rVV10", "program": "dft", "energy_above_hull_meV_per_atom": 89, "magnetic_order": "antiferromagnetic"}, "notes_on_the_results": {"notes": ["The gap of these bands, 0.68 eV, is well under HSE06's, 1.38, so their edges may be other states than the real ones, or have other shapes.", "The magnetic cell is twice as large as the crystal's primitive cell. That folds the bands, so the next band can be the same one, brought from another wavevector."], "on_the_method": {"known_error": "We have no test on magnets or on bands as narrow as its holes', whose masses depend strongly on the functional, and whose real carriers often hop as small polarons."}}, "run_times": {"this_property": ["r²SCAN+rVV10 single point with band energies, 5 runs (16 atoms, 80 k-points, spin-polarised): from 2.3 min (bands at 40 k-points) to 3.2 min (bands at 280 k-points) on 16 vCPUs (Intel Xeon), summing to 15 min.", "BoltzTraP2, band interpolation and Boltzmann transport (16 atoms, 20 bands, 537 irreducible k-points): 9 s on 4 vCPUs (Intel Xeon).", "Together these used 3.9 vCPU-hours."]}}